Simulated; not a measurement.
{"formula": "BaSn5", "space_group": "P6/mmm", "property": "relaxed structure and ground state", "method": {"name": "r²SCAN", "program": "dft", "spin_orbit_shift_from": {"band gap": "r²SCAN+SOC", "formation energy": "r²SCAN+SOC"}, "in_general": "The crystal is relaxed with density functional theory in a plane-wave PAW code, using r²SCAN, a meta-GGA functional, with spin. DFT starts from a learned potential's guess (PET-MAD or PET-OMat) where that lies near the starting structure, and from the starting structure too where the guess goes far. A few collinear magnetic orders are tried wherever a moment survives, and the relaxation keeps the starting symmetry unless such an order lowers it. All this is at 0 K, for perfectly ordered crystals, without zero-point energy, spin–orbit coupling, a Hubbard U or long-range dispersion forces.", "caveats": ["Grey tin, the reference for Sn, really lies about 0.02 eV per atom below white tin, the metal (Mehl et al., arXiv:2010.07168), and r²SCAN makes that 0.13. So a metal's formation energy can be about 0.1 eV too high for each Sn atom, as our fit to measured intermetallics also finds, with a wide scatter. That changes its energy above competing phases only as far as elemental Sn is one of those competing phases."]}, "notes": ["Grey tin, the reference for Sn, really lies about 0.02 eV per atom below white tin, the metal (Mehl et al., arXiv:2010.07168), and r²SCAN makes that 0.13. So a metal's formation energy can be about 0.1 eV too high for each Sn atom, as our fit to measured intermetallics also finds, with a wide scatter. That changes its energy above competing phases only as far as elemental Sn is one of those competing phases."], "values": {"volume_Å3_per_atom": 30.39, "density_g_per_cm3": 6.66, "formation_energy_eV_per_atom": -0.279, "cohesive_energy_eV_per_atom": 3.34, "band_gap_eV": 0.0, "formation_energy_with_spin_orbit_eV_per_atom": -0.279, "band_gap_with_spin_orbit_eV": 0.0, "magnetic_order": "none"}, "structure": {"cell": {"a": 5.395, "c": 7.233}, "sites": [["Ba", "1a", 0, 0, 0], ["Sn", "1b", 0, 0, 0.5], ["Sn", "4h", "1/3", "2/3", 0.2966]], "relaxed_in": "r²SCAN", "starting_structure": "a calculated one from the Materials Project", "before_relaxation": {"space_group": "P6/mmm", "cell": {"a": 5.387, "c": 7.313}, "sites": [["Ba", "1a", 0, 0, 0], ["Sn", "1b", 0, 0, 0.5], ["Sn", "4h", "1/3", "2/3", 0.296]]}}, "notes_on_the_results": {"notes": ["Relaxed BaSn₅: space group P6/mmm, 6 atoms in the primitive cell, 30.39 Å³ per atom, 6.66 g/cm³", "Neighbours: Ba has 14 Sn (2 at 3.62 and 12 at 3.78 Å). Sn1 has 12 Sn at 3.45 Å and 2 Ba at 3.62 Å. Sn2 has 7 Sn (1 at 2.94, 3 at 3.12 and 3 at 3.45 Å) and 3 Ba at 3.78 Å.", "Formation energy: −0.279 eV per atom, from bcc Ba (space group Im-3m) and grey Sn (space group Fd-3m).", "Magnetism: no moments survive from a start with parallel spins.", "Band gap (r²SCAN): none, so it is a metal. The density of states at the Fermi level, averaged over about 0.1 eV, is 0.48 per eV per atom.", "In r²SCAN it is a metal with spin–orbit coupling and without it. The coupling hardly changes the density of states at the Fermi level.", "In r²SCAN the coupling hardly changes the formation energy."]}, "run_times": {"this_calculation": ["r²SCAN single point, 4 runs (6 atoms): from 6 s (245 k-points, light settings) to 10 s (567 k-points) on 4 vCPUs (AMD EPYC), summing to 32 s.", "r²SCAN relaxation (6 atoms, 245 k-points, 5 steps): 9 s on 4 vCPUs (AMD EPYC).", "r²SCAN relaxation (6 atoms, 567 k-points, 5 steps): 6 s on 16 vCPUs (AMD EPYC).", "r²SCAN single point with band energies (6 atoms, 384 k-points, bands at 109 k-points): 16 s on 4 vCPUs (AMD EPYC).", "r²SCAN single point with density of states (6 atoms, 108 k-points, 864-point k-mesh for the density of states): 12 s on 4 vCPUs (AMD EPYC).", "r²SCAN+SOC single point with density of states (6 atoms, 108 k-points, 864-point k-mesh for the density of states): 17 s on 16 vCPUs (AMD EPYC).", "Together these used 11 vCPU-minutes."]}}